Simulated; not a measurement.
{"formula": "Ba4SeS3", "space_group": "Cmmm", "property": "point defect", "of": {"defect": "N on S's site", "site": ["S", "2d", 0, 0, 0.5]}, "method": {"name": "HSE06 supercell at one k-point, with the atoms held where r²SCAN+rVV10 left them after a search in PBEsol, and corrected for its size", "program": "VASP 6.6.1, with our DFT code for the band gap and the permittivities, and pydefect 0.10.1 for the correction"}, "notes": ["The remaining notes are on the crystal's structure and ground state.", "The gap in r²SCAN+rVV10 is typically 20 to 30% too narrow, by our tests."], "caution": "Some of these results are doubtful; see the notes after them.", "structure": {"cell": {"a": 9.118, "b": 12.894, "c": 4.558}, "sites": [["Ba", "4g", 0.2446, 0, 0], ["Ba", "4j", 0, 0.2473, 0.5], ["Se", "2c", 0.5, 0, 0.5], ["S", "2d", 0, 0, 0.5], ["S", "4e", 0.25, 0.25, 0]], "relaxed_in": "r²SCAN+rVV10", "starting_structure": "a calculated one from the Alexandria database"}, "values": {"host_band_gap_eV": 2.99, "stable_charges": null, "transition_levels": [{"charges": "+2/0", "above_valence_band_eV": null, "below_conduction_band_eV": null}, {"charges": "0/-1", "above_valence_band_eV": 2.0, "below_conduction_band_eV": 0.99}]}, "ground_state": {"method": "r²SCAN+rVV10", "program": "our DFT code", "energy_above_hull_meV_per_atom": 5, "magnetic_order": "none"}, "notes_on_the_results": {"notes": ["Charges from +3 to −1 were calculated, in a supercell of 48 atoms whose images lie 12.1 Å apart. There, at one mean-value k-point, away from Γ, VASP relaxed 20 defect structures with PBEsol, and then, with r²SCAN+rVV10, the best at each charge that the defect held. A relaxation stops, often at its first step in the second functional, once it is predicted to gain under 4 meV more in the first or 8 meV in the second, and that gain is counted. One that runs out of steps may have up to 50 meV left. The size correction (after Kumagai and Oba) uses a static permittivity of 12.7. Of two sites it is on the one that is lowest at a charge of −1, by 0.18 eV in PBEsol. Its other charges were started only there, and on another site its levels may differ.", "VASP then ran HSE06 on five of the defect's structures and on the perfect cell, with the atoms held. Those are the states that were stable in r²SCAN or might become so, and the hybrid hasn't tested any other charge. The valence-band top is the perfect cell's highest level, moved by r²SCAN's step from its k-point to the true top, and the gap of 3.0 eV is HSE06's by our DFT code.", "The study in r²SCAN has these doubts. The closed shell at a charge of +1 came out unstable beside a stable open one, from whose structure it wasn't started. So a lower form or spin of it may have been missed, and its energy and levels aren't settled. The hybrid ran only on its structures, so a level beside a charge of +1 isn't settled here either.", "As the Fermi level rises through the gap, the defect's charge seems to go from +2 to 0, then −1. (+2/0) isn't settled, and came out 1.02 eV above the valence-band top and 1.98 eV below the conduction-band bottom. It takes more than one electron at once (negative U), and there the charge +1 lies 0.27 eV higher. (0/−1) lies 2.00 eV above the valence-band top and 0.99 eV below the conduction-band bottom.", "Counting from the valence-band top, the study from r²SCAN+rVV10's energies, in the same gap, has (+2/0) at 0.81 eV; (0/−1) at 1.90 eV. Not all of that study's levels are settled.", "At a charge of −1, it has 6 Ba at 2.89 to 2.99 Å, where S had 6 Ba at 3.19 Å. At a charge of 0, with one unpaired electron and 89% of the atoms' spin on one N, it has 6 Ba at 2.86 to 3.16 Å, where S had 6 Ba at 3.19 Å. At a charge of +2, with one unpaired electron and 70% of the atoms' spin on one N, it has 1 S at 1.65 Å and 2 Ba at 2.62 to 2.69 Å, where S had 6 Ba at 3.19 Å (of which 4 Ba are now 4.09 to 6.15 Å away), and lies 3.3 Å off the site.", "At a charge of +3, HSE06 leaves a force of 1.4 eV/Å, net of any in the perfect cell, on an atom of a localised state that misses being stable by 0.32 eV, so that state might gain up to some tenths of an eV by relaxing.", "At a charge of +2 it has moved so far that it is really an interstitial beside a vacancy. Only the nearest neighbours are listed, so longer bonds may be left out.", "HSE06 often makes so wide a gap too narrow, by a few tenths of an eV or, in the widest, by over 2 eV, so levels may lie further from one edge or both than is given, and one just inside the true gap may be missed."], "on_the_method": {"known_error": "Only two deep acceptors' levels were checked, which were 0.06 and 0.13 eV deeper than measured."}}, "run_times": {"this_property": ["Our DFT code, r²SCAN single point, 2 runs (8 atoms): 7 s (32 k-points) and 11 s (128 k-points) on 4 vCPUs (AMD EPYC).", "Our DFT code, r²SCAN single point with band energies, 2 runs (8 atoms, 32 k-points): 9 s (bands at 15 k-points) and 15 s (bands at 63 k-points) on 4 vCPUs (AMD EPYC).", "Our DFT code, HSE06 single point with band energies (8 atoms, 45 k-points, bands at 3 k-points): 53 s on 16 vCPUs (Intel Xeon).", "Our DFT code, r²SCAN single point with band energies (8 atoms, 105 k-points, bands at 4 k-points): 14 s on 4 vCPUs (Intel Xeon).", "Our DFT code, r²SCAN DFPT Γ-point phonons, permittivity and Born charges with their ground state (8 atoms, 54 k-points, further k-points of its own for the field's response): 37 s on 16 vCPUs (Intel Xeon).", "pydefect, finite-size charge corrections, 25 runs: 1 to 4 s each on 4 vCPUs, summing to 54 s.", "Its runs, timed or not, include those on the perfect crystal, and the semilocal search for the defect's structures."]}}